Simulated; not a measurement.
{"material": "amorphous SiO₂", "defect": "interstitial Fe", "method": "These results are calculated by density functional theory, in the hybrid HSE06 unless a key names another functional. The film is modelled by 6 periodic cells, with no surface, which were chosen from 12 for a low energy, a wide gap and few dangling bonds. First the learned potential PET-MAD-S 1.6 quenched them from the melt at about 80 K/ps, with springs to keep hot anions from pairing. r²SCAN then aged each by keeping whichever of over 100 local disturbances lowered it, and r²SCAN+rVV10 relaxed it to zero stress. Plain r²SCAN then relaxed its atoms once more. Each site is a random hollow of a cell. The film only relaxes about the defect, and isn't melted or annealed with it, so an impurity that was there during growth may be bonded otherwise. The search can move the defect by a bond or more, and to another place at each charge. Our plane-wave PAW DFT code relaxed each charge at fixed volume and spin, first in r²SCAN (500 eV) from distorted starts and from the neighbouring charges' structures, and then in HSE06 (450 eV) from the best of those, at the k-point (¼, ¼, ¼), with Γ too for the band edges. Spin–orbit coupling and zero-point motion are left out. Charged cells have Kumagai and Oba's correction, and vertical levels that of Gake et al., both in our own code, with the film's dielectric constants from perturbation theory in r²SCAN, at Γ in one to three of its cells.", "known_error": "In our tests, mostly on vacancies, H and main-group guests in oxides and nitrides, a site's thermodynamic level in HSE06 moved by 0.05 eV in VASP at the same structures (root mean square), by 0.2 in a cell four times as large, and by 0.2 with 60% more starts, which moved a mean of six sites by 0.1. Most hardly moved, and a few by 1 eV or more. Those starts moved HSE06's vertical levels by 0.4 eV, and formation energies in both HSE06 and r²SCAN by 0.2, apart from two sites in Si₃N₄. Where we compared them, HSE06's gaps of such cells lay from about 1.5 eV under measured ones (SiO₂ and AlN) to about 1 over (Nb₂O₅), so whether a level near an edge is in a real film's gap isn't settled.", "check_against_measurements": "In HSE06, eleven vertical levels in amorphous oxides were 0.9 eV from measured absorption, photoemission and detrapping energies (root mean square), which misses our bar of 0.6, though an absorption also has the attraction that these leave out. The error in a change was 1.2 eV, against 2.1 for predicting none. HSE06's thermodynamic levels in two silicate glasses failed against redox potentials in melts: under 80% of pairs were in order, and changes were worse than predicting none. A melt compensates each charge and these cells don't, and the errors follow the defect's charge, by about 1 eV for each unit.", "warnings": ["Some of these results are doubtful; see the notes after them."], "definitions": "A level is the Fermi level at which two relaxed charges are equal in energy, whatever barrier lies between them. A vertical level keeps the atoms of its first charge, and has no attraction between electron and hole. Each method's edges are its own highest filled and lowest empty levels of the same cell with nothing added. They can be tail states, and they and the film's own traps can lie on the miscoordinated atoms that a fast quench leaves. U is the level at which a charge gains an electron less that at which it loses one. It is given only at sites where every carrier is on or beside the defect, and the spin on the Fe changes in both steps with no bond between anions made or broken, so its mean needn't be the difference of the mean levels. A carrier counts as spread if under about half of it lies in a sphere of 15 atoms' volume. So small a cell can't hold a shallow, hydrogen-like state. A state with no unpaired electron is spin-restricted. Each method has its own state of each charge, which is the lowest that it found, except that one with a spread carrier has to be 0.7 eV lower to count, and one with a carrier trapped elsewhere 0.5 eV. Charges that weren't tried can be lower, as the film itself can trap further carriers. A bond is any contact within 0.45 Å of the covalent radii's sum that no third atom bridges at over 80°. Formation energies have the Fermi level at the method's own valence edge, and exchange atoms with bcc Fe. They leave out what the glass itself gained, where undoing the defect shows a gain. If the Fe held all the change, its formal valence would be the charge. An atom's spin or share is that in its Voronoi cell.", "charges_tried": ["+2", "+1", "0"], "charges_left_out_as_too_large_for_the_cell": ["+4", "+3"], "site": "5 of 6", "place_angstrom": [4.67, 8.83, -0.12], "the_host_cells_atoms_by_number_of_bonds_in_r2scan": {"O": {"2": 72}, "Si": {"4": 36}}, "structure_before_relaxing_made_from_the_r2scan_host": {"lattice_angstrom": [[11.877, -0.06, -0.297], [-0.068, 11.385, -0.465], [-0.317, -0.476, 11.243]], "positions_angstrom": {"O1": [5.76, 6.25, 10.24], "O2": [6.48, -0.36, 7.38], "O3": [9.84, 4.15, 0.96], "O4": [4.8, 6.81, 7.69], "O5": [5.25, 3.54, -0.12], "O6": [11.4, 9.49, 7.95], "O7": [1.22, 1.02, 10.57], "O8": [0.94, 4.47, 8.99], "O9": [3.06, 2.71, 9.34], "O10": [4.76, 6.53, 3.7], "O11": [6.75, 5.13, 1.15], "O12": [8.39, 1.08, 6.36], "O13": [3.46, 5.29, 9.33], "O14": [11.2, 0.19, 5.59], "O15": [4.84, 10.05, 8.8], "O16": [8.43, 9.53, -0.23], "O17": [0.31, 7.93, 6.27], "O18": [10.52, 5.15, 7.31], "O19": [1.69, 4.62, 3.09], "O20": [1.73, 10.85, 5.32], "O21": [11.64, 9.66, 3.37], "O22": [7.74, 4.56, 10.16], "O23": [7.79, 10.16, 4.8], "O24": [3.38, 1.71, 6.04], "O25": [1.14, 8.69, 1.66], "O26": [3.09, -0.08, 7.99], "O27": [7.16, 10.96, 9.42], "O28": [11.54, 10.78, 1.01], "O29": [11.13, 3.67, 3.34], "O30": [5.88, 9.14, 3.41], "O31": [1.48, 3.14, 5.09], "O32": [8.21, 7.13, 0.59], "O33": [2.55, 6.49, 1.58], "O34": [5.38, 1.32, 9.15], "O35": [4.0, 4.14, 4.92], "O36": [0.9, 0.68, 3.74], "O37": [10.39, 8.42, 1.27], "O38": [9.08, 2.22, 2.79], "O39": [0.43, 2.06, 1.6], "O40": [10.5, 5.2, 9.89], "O41": [5.85, 4.47, 8.34], "O42": [8.43, 3.48, 5.41], "O43": [0.14, 6.98, 8.76], "O44": [8.76, 6.06, 5.4], "O45": [2.18, 11.55, 1.0], "O46": [9.72, 10.61, 9.69], "O47": [0.37, 5.49, 5.24], "O48": [2.37, 10.06, 9.78], "O49": [11.27, 2.87, 10.47], "O50": [2.61, 6.65, 6.09], "O51": [4.87, 4.12, 2.52], "O52": [2.78, 4.05, 7.15], "O53": [8.74, 4.79, 3.16], "O54": [9.83, 7.63, 7.18], "O55": [2.08, 3.88, 0.6], "O56": [8.58, 0.67, 0.89], "O57": [3.46, 8.61, 2.96], "O58": [8.94, 10.24, 7.17], "O59": [8.21, 9.15, 2.38], "O60": [2.93, 8.65, 7.65], "O61": [7.23, 0.16, 3.11], "O62": [4.5, 8.36, 5.51], "O63": [6.49, 4.88, 4.53], "O64": [12.04, 5.45, 0.88], "O65": [10.86, 0.6, 8.24], "O66": [10.53, 2.55, 6.63], "O67": [8.22, 3.13, 7.99], "O68": [8.02, 5.79, 7.86], "O69": [1.38, 7.4, 3.87], "O70": [1.12, 1.52, 7.31], "O71": [4.06, 1.26, -0.15], "O72": [6.72, 2.42, 1.75], "Si73": [2.38, 0.64, 6.76], "Si74": [1.17, 6.89, 5.38], "Si75": [8.08, 4.83, 4.62], "Si76": [5.0, 4.93, 3.92], "Si77": [8.91, 2.57, 6.63], "Si78": [0.38, 11.02, 4.43], "Si79": [1.68, 5.13, 1.58], "Si80": [2.34, -0.01, 11.17], "Si81": [4.96, 5.73, 8.9], "Si82": [11.41, 1.22, 6.86], "Si83": [0.97, 2.71, 0.21], "Si84": [2.16, 7.78, 2.51], "Si85": [0.64, 4.23, 4.26], "Si86": [2.52, 4.12, 8.73], "Si87": [3.27, 9.99, 8.44], "Si88": [7.87, 1.35, 2.16], "Si89": [11.62, 9.34, 1.76], "Si90": [11.41, 7.98, 7.39], "Si91": [5.91, 3.77, 1.33], "Si92": [10.19, 10.55, 8.15], "Si93": [8.62, 11.03, -0.79], "Si94": [7.47, 4.44, 8.57], "Si95": [5.99, -0.18, 8.91], "Si96": [4.7, 8.15, 3.91], "Si97": [9.28, 6.15, 6.92], "Si98": [3.75, 7.59, 6.74], "Si99": [-0.37, 5.43, 8.9], "Si100": [9.73, 3.69, 2.53], "Si101": [0.83, 0.6, 2.14], "Si102": [4.27, 1.99, 10.14], "Si103": [7.25, 6.03, -0.09], "Si104": [7.87, 10.96, 6.2], "Si105": [8.8, 8.56, 1.0], "Si106": [10.65, 4.21, 11.17], "Si107": [7.23, 10.04, 3.3], "Si108": [2.95, 3.27, 5.77], "Fe109": [4.67, 8.83, -0.12]}}, "gap_in_hse06_ev": 7.45, "gap_in_r2scan_ev": 6.3, "levels": [{"charges": "+2/+1", "above_valence_edge_in_hse06_ev": 3.1, "below_conduction_edge_in_hse06_ev": 4.35, "above_valence_edge_in_r2scan_ev": 2.04}, {"charges": "+1/0", "above_valence_edge_in_hse06_ev": 5.35, "below_conduction_edge_in_hse06_ev": 2.1, "above_valence_edge_in_r2scan_ev": 4.42}], "vertical_levels": [{"from_charge": "+2", "to_charge": "+1", "above_valence_edge_in_hse06_ev": 4.04, "below_conduction_edge_in_hse06_ev": 3.41}, {"from_charge": "+1", "to_charge": "+2", "above_valence_edge_in_hse06_ev": 1.51, "below_conduction_edge_in_hse06_ev": 5.94}, {"from_charge": "+1", "to_charge": "0", "above_valence_edge_in_hse06_ev": 6.69, "below_conduction_edge_in_hse06_ev": 0.76}, {"from_charge": "0", "to_charge": "+1", "above_valence_edge_in_hse06_ev": 3.58, "below_conduction_edge_in_hse06_ev": 3.87}], "u_by_charge_in_hse06_ev": {"+1": 2.25}, "states_in_hse06": [{"charge": "+2", "unpaired_electrons": 4, "carriers": "on or beside the defect", "lowest_of_the_charges_tried_at_fermi_levels": "below 3.10 eV", "formation_energy_in_r2scan_ev": -2.13, "correction_included_in_hse06_ev": 2.1, "bonds_of_the_added_Fe": "O at 2.07, O at 2.12, O at 2.14, O at 2.24 Å", "atoms_with_most_spin": [{"atom": "Fe109", "spin": 3.79}], "unpaired_electrons_tried_in_either_method": [0, 2, 4], "starts": {"HSE06": 1, "r²SCAN": 11}, "largest_force_ev_per_angstrom": 0.031, "relaxed_positions_of_atoms_that_moved_over_0.15_angstrom": {"O1": [5.87, 6.52, 10.11], "O4": [4.79, 6.98, 7.74], "O11": [6.6, 5.23, 1.07], "O15": [4.78, 9.89, 8.8], "O16": [8.24, 9.44, -0.25], "O27": [6.98, 10.48, 9.38], "O38": [9.16, 2.14, 2.65], "O56": [8.32, 0.67, 0.76], "Fe109": [6.46, 9.01, -1.53]}}, {"charge": "+1", "unpaired_electrons": 3, "carriers": "on or beside the defect", "lowest_of_the_charges_tried_at_fermi_levels": "above 3.10 eV and below 5.35 eV", "formation_energy_in_r2scan_ev": -0.08, "correction_included_in_hse06_ev": 0.63, "bonds_of_the_added_Fe": "O at 1.97, O at 1.97 Å", "atoms_with_most_spin": [{"atom": "Fe109", "spin": 2.99}], "other_minima": [{"uncorrected_energy_over_this_in_hse06_ev": 0.68, "unpaired_electrons": 5}], "unpaired_electrons_tried_in_either_method": [1, 3, 5], "starts": {"HSE06": 4, "r²SCAN": 19}, "largest_force_ev_per_angstrom": 0.013, "relaxed_positions_of_atoms_that_moved_over_0.15_angstrom": {"Fe109": [3.41, 10.39, 2.06]}}, {"charge": "0", "unpaired_electrons": 4, "carriers": "on or beside the defect", "lowest_of_the_charges_tried_at_fermi_levels": "above 5.35 eV", "formation_energy_in_r2scan_ev": 4.33, "bonds_of_the_added_Fe": "none", "atoms_with_most_spin": [{"atom": "Fe109", "spin": 3.91}], "unpaired_electrons_tried_in_either_method": [0, 2, 4], "starts": {"HSE06": 2, "r²SCAN": 21}, "largest_force_ev_per_angstrom": 0.044, "relaxed_positions_of_atoms_that_moved_over_0.15_angstrom": {"Fe109": [4.85, 9.4, 0.82]}}], "notes_on_the_results": {"warnings": ["HSE06 often shares a hole between two O in silica, as at five of our six sites of Al there, where spin resonance finds it on one."]}}